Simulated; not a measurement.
{"formula": "AgCuCdSiTe4", "space_group": "I-4", "property": "point defect", "of": {"defect": "interstitial H"}, "method": {"name": "HSE06 supercell at one k-point, with the atoms held where r²SCAN+rVV10 left them after a search in PBEsol, and corrected for its size", "program": "VASP 6.6.1, with our DFT code for the band gap and the permittivities, and pydefect 0.10.1 for the correction", "known_error": "Hydrogen's levels were 0.09 eV from measured ones on average in eight semiconductors."}, "notes": ["Charges from +1 to −1 were calculated, in a supercell of 48 atoms whose images lie 11.5 Å apart. There, at one mean-value k-point, away from Γ, VASP relaxed eleven defect structures with PBEsol, and then, with r²SCAN+rVV10, the best at each charge that the defect held. A relaxation stops, often at its first step in the second functional, once it is predicted to gain under 4 meV more in the first or 8 meV in the second, and that gain is counted. One that runs out of steps may have up to 50 meV left. The size correction (after Kumagai and Oba) uses a static permittivity of 11.9 to 12.7 by axis.", "Only its likeliest places were calculated, so a lower one may have been missed. Only the nearest neighbours are listed, so longer bonds may be left out.", "The remaining notes are on the crystal's structure and ground state.", "r²SCAN+rVV10 puts Cu's and Ag's filled d levels too high, so such a compound's gap is typically 0.6 to 1.1 eV too narrow, and can close.", "With spin–orbit coupling a gap in r²SCAN+rVV10 is usually too narrow, so it needn't be nearer the real one than the gap without."], "structure": {"cell": {"a": 6.231, "c": 12.021}, "sites": [["Ag", "2a", 0, 0, 0], ["Cu", "2b", 0, 0, 0.5], ["Cd", "2c", 0, 0.5, 0.25], ["Si", "2d", 0, 0.5, 0.75], ["Te", "8g", 0.2151, 0.2581, 0.6214]], "relaxed_in": "r²SCAN+rVV10", "starting_structure": "a calculated one from the Open Quantum Materials Database"}, "values": {"host_band_gap_eV": 1.16, "stable_charges": [1, -1], "transition_levels": [{"charges": "+1/-1", "above_valence_band_eV": 0.52, "below_conduction_band_eV": 0.64}]}, "ground_state": {"method": "r²SCAN+rVV10", "program": "our DFT code", "energy_above_hull_meV_per_atom": 12, "magnetic_order": "none"}, "notes_on_the_results": {"notes": ["VASP then ran HSE06 on three of the defect's structures and on the perfect cell, with the atoms held. Those are the states that were stable in r²SCAN or might become so, and the hybrid hasn't tested any other charge. The valence-band top is the perfect cell's highest level, moved by r²SCAN's step from its k-point to the true top, and the gap of 1.2 eV is HSE06's by our DFT code. These values leave out spin–orbit coupling, which narrows the ground state's gap by 0.18 eV.", "As the Fermi level rises through the gap, the defect's charge goes from +1 to −1. (+1/−1) lies 0.52 eV above the valence-band top and 0.64 eV below the conduction-band bottom. It takes more than one electron at once (negative U), and there the charge 0 lies 0.48 eV higher by a hydrogen-like estimate.", "Counting from the valence-band top, the study from r²SCAN+rVV10's energies, in the same gap, has (+1/−1) at 0.45 eV.", "At a charge of +1, it has 1 Te at 1.75 Å and 1 Ag at 1.92 Å. At a charge of −1, it has 1 Si at 1.48 Å, and one Si atom has moved 0.9 Å towards it."]}, "run_times": {"this_property": ["Our DFT code, r²SCAN single point, 2 runs (8 atoms): 13 s (36 k-points) and 16 s (200 k-points) on 4 vCPUs.", "Our DFT code, r²SCAN single point with band energies, 3 runs (8 atoms): from 21 s (5×5×5 k-mesh, bands at 3 k-points) to 62 s (5×5×5 k-mesh, bands at 87 k-points) on 4 vCPUs (Intel Xeon), summing to 1.8 min.", "Our DFT code, HSE06 single point with band energies (8 atoms, 75 k-points, bands at 1 k-point): 65 s on 16 vCPUs (AMD EPYC).", "Our DFT code, HSE06 single point (8 atoms, 75 k-points): 52 s on 16 vCPUs (AMD EPYC).", "Our DFT code, r²SCAN DFPT Γ-point phonons, permittivity and Born charges with their ground state (8 atoms, 200 k-points, further k-points of its own for the field's response): 1.9 min on 16 vCPUs (AMD EPYC).", "pydefect, finite-size charge corrections, 13 runs: 2 to 4 s each on 4 vCPUs, summing to 32 s.", "Its runs, timed or not, include those on the perfect crystal, and the semilocal search for the defect's structures."]}}